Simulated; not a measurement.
{"formula": "BaIn2Se4", "space_group": "Fddd", "property": "point defect", "of": {"defect": "La on Ba's site", "site": ["Ba", "8a", 0.125, 0.125, 0.125]}, "method": {"name": "HSE06 supercell at one k-point, with the atoms held where r²SCAN+rVV10 left them after a search in PBEsol, and corrected for its size", "program": "VASP 6.6.1, with our DFT code for the band gap and the permittivities, and pydefect 0.10.1 for the correction"}, "notes": ["Charges from +1 to −3 were calculated, in a supercell of 56 atoms whose images lie 13.2 Å apart. There, at one mean-value k-point, away from Γ, VASP relaxed 23 defect structures with PBEsol, and then, with r²SCAN+rVV10, the best at each charge that the defect held. A relaxation stops, often at its first step in the second functional, once it is predicted to gain under 4 meV more in the first or 8 meV in the second, and that gain is counted. One that runs out of steps may have up to 50 meV left. The size correction (after Kumagai and Oba) uses a static permittivity of 8.0 to 10.6 by axis. Of three sites it is on the one that is lowest at a charge of +1, by 0.01 and 0.03 eV in PBEsol. Its other charges were started only there, and on another site its levels may differ.", "VASP then ran HSE06 on four of the defect's structures and on the perfect cell, with the atoms held. Those are the states that were stable in r²SCAN or might become so, with any other spin that lay lowest in PBEsol but that neither of the two could hold, and the hybrid hasn't tested any other charge. The valence-band top is the perfect cell's highest level, moved by r²SCAN's step from its k-point to the true top, and the gap of 2.7 eV is HSE06's by our DFT code.", "Where La has a partly filled d or f shell, its levels are less sure, since its structures and spins come from semilocal functionals, and a hybrid too can misplace such a shell.", "Only the nearest neighbours are listed, so longer bonds may be left out.", "The remaining notes are on the crystal's structure and ground state.", "The gap in r²SCAN+rVV10 is typically 20 to 30% too narrow, by our tests."], "caution": "Some of these results are doubtful; see the notes after them.", "structure": {"origin_choice": 2, "cell": {"a": 13.639, "b": 22.529, "c": 22.768}, "sites": [["Ba", "8a", 0.125, 0.125, 0.125], ["Ba", "8b", 0.125, 0.125, 0.625], ["Ba", "16g", 0.125, 0.125, 0.3726], ["In", "32h", 0.0868, 0.3043, 0.2498], ["In", "32h", 0.1245, 0.2613, 0.7507], ["Se", "32h", 0.001, 0.25, 0.3372], ["Se", "32h", 0.0014, 0.2504, 0.6633], ["Se", "32h", 0.0043, 0.0927, 0.2488], ["Se", "32h", 0.0166, 0.0853, 0.7512]], "relaxed_in": "r²SCAN+rVV10", "starting_structure": "a calculated one from the Materials Project"}, "values": {"host_band_gap_eV": 2.67, "stable_charges": [1, 0], "further_charges_may_be_stable": true, "transition_levels": [{"charges": "+1/0", "above_valence_band_eV": 2.63, "below_conduction_band_eV": 0.04, "kind": "shallow donor"}]}, "ground_state": {"method": "r²SCAN+rVV10", "program": "our DFT code", "energy_above_hull_meV_per_atom": 0, "magnetic_order": "none"}, "notes_on_the_results": {"notes": ["As the Fermi level rises through the gap, the defect's charge goes from +1 to 0. (+1/0) is shallow: no deeper state of its electron was found, and a hydrogen-like model with a calculated band mass of 0.25 free-electron masses binds it by roughly 0.037 eV. No negative state was found to be stable in the gap (but no starting structure put a second electron into the first one's distortion).", "Counting from the valence-band top, the study from r²SCAN+rVV10's energies, in the same gap, has (+1/0) at 2.40 eV. That study's energy at a charge of 0 isn't plain r²SCAN's, whose self-interaction tends to spread a carrier. The trapped electron's energy is taken from its orbital, as calculated in the same structure without that carrier. Not all of that study's levels are settled.", "At a charge of +1, it has 8 Se at 3.16 to 3.25 Å, where Ba had 8 Se at 3.34 to 3.41 Å.", "A shallow level's depth isn't the hybrid's own, since the model takes its mass and permittivity from the study in r²SCAN. HSE06 often makes so wide a gap too narrow, by a few tenths of an eV or, in the widest, by over 2 eV, so levels may lie further from one edge or both than is given, and one just inside the true gap may be missed."], "on_the_method": {"known_error": "Twenty donors' levels were 0.13 eV from measured ones on average, but the eight deeper than 0.1 eV were 0.3 off and the worst 1.2."}}, "run_times": {"this_property": ["Our DFT code, r²SCAN single point, 2 runs (56 atoms): 13 s (9 k-points) and 30 s (3×3×3 k-mesh) on 16 vCPUs (AMD EPYC).", "Our DFT code, r²SCAN single point with band energies, 3 runs (56 atoms): from 22 s (9 k-points, bands at 4 k-points) to 35 s (3×3×3 k-mesh, bands at 4 k-points) on 16 vCPUs (AMD EPYC), summing to 90 s.", "Our DFT code, HSE06 single point (56 atoms, 3 k-points): 6.6 min on 32 vCPUs (AMD EPYC).", "Our DFT code, r²SCAN DFPT Γ-point phonons, permittivity and Born charges with their ground state (56 atoms, 2×2×2 k-mesh, further k-points of its own for the field's response): 9.4 min on 16 vCPUs (AMD EPYC).", "pydefect, finite-size charge corrections, 37 runs: 1 to 6 s each on 4 vCPUs (AMD EPYC), summing to 94 s.", "Its runs, timed or not, include those on the perfect crystal, and the semilocal search for the defect's structures."]}}